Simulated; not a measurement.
{"material": "amorphous Al₂Ba₂O₅ on monolayer MoS₂", "family": "amorphous insulators on monolayer channels", "design": {"channel": "MoS2", "host": "Al", "guest": "Ba", "share": 0.5, "nitrogen": 0}, "what": "one periodic stack of amorphous Al₂Ba₂O₅ and monolayer MoS₂, with two interfaces", "formula": "Al26Ba26Mo12H8O69S24", "method": "A stack is periodic, with one perfect trigonal prismatic sheet of 12 formula units between the two faces of a film of the insulator. The film was melted and quenched alone by the learned potential PET-MAD, with every mass set to 25 u, and four hydrogens on each face, which extra anions balance (two H₂O in an oxide). Restraints kept it within 21 Å, the anions apart, and each hydrogen on an anion near its face. That potential, with D3's dispersion, laid the sheet on the film and set the stack's height. Then r²SCAN+rVV10 relaxed its atoms for up to about eight steps at Γ, and r²SCAN at one other k-point lined up the sheet and the film's middle by the potentials at their atoms. The insulator's edges are medians over 6 cells of the glass alone, which PET-MAD quenched and r²SCAN relaxed. They are from PBE0 with 1/ε∞ of exact exchange, in one snapshot of PET-MAD's zero-point and 300 K vibrations. The sheet is cut from the 2H crystal, as r²SCAN+rVV10 relaxes that. Its edges are the free sheet's in HSE06, each moved as spin–orbit coupling moves r²SCAN's. The code is our DFT code, but for the crystal, the spin–orbit shifts and the glass's ε∞, which are VASP's.", "check_against_measurements": {"summary": "This method failed its check, against 20 barriers for holes by photoemission on MoS₂ and WS₂ of one or more layers. A change of insulator was 1.31 eV off (root mean square), where 0.5 was allowed and predicting no change gives 1.28. The values were 1.0 eV off, and the worst, one each of TiO₂ and ZnO, 2.5 eV. Three changes of channel on silica were 0.95 eV off, against 0.57. Six conduction edges by internal photoemission were from 0.4 eV too low to 1.4 eV too high. These figures are from before hydrogen was tethered to the anions in the melt. The channel's gap, which the barrier for electrons subtracts, is unchecked, as are the density, the permittivity and the bonds.", "properties": {}}, "caveats": ["The barriers rest on the dipoles of the film's faces, which the potential and the assumed amount of hydrogen set, and the standard errors leave that out. The potential feels no long-range field, and nothing keeps a film unpolarised. So a stack's barriers are for the film's middle, between faces whose own can differ by 2 eV. An insulator that is grown on a sheet may meet it quite differently, and its screening of the sheet's gap isn't included.", "A stack has a gap if r²SCAN gives it over 0.3 eV at its one k-point. The others are averaged in, and the mean is unsound if they are the majority.", "By our own rule, a cell is partly crystallised if its cations' strongest Bragg peak is over half a perfect crystal's. Glassy ones have 0.15 to 0.4 of it, and some lie between.", "The hybrid's gaps of these glasses can miss those of real films by about 2 eV either way. Silica's is 9.9 eV against a measured 8.9 (Afanas'ev and Stesmans, 2000).", "The quick quench leaves defects in some films, such as molecules of water, or silicon with under four anions."], "against_photoemission": "This very pair wasn't compared. In the check's Al₂O₃ on monolayer MoS₂, the insulator's conduction edge over the channel's valence edge is 0.31 eV above one group's measured value, and the barrier for holes is 0.61 eV below one group's measured value. In the check's Al₂O₃ on multilayer MoS₂, the barrier for holes is within 0.1 eV of the median of 2 series of measurements (whose values span 0.0 eV). In the check's Al₀.₅₇Hf₀.₄₃O₁.₇₂ on multilayer MoS₂, the barrier for holes is 0.18 eV below one group's measured value. In the check's Al₀.₇₁Hf₀.₂₉O₁.₆₅ on multilayer MoS₂, the barrier for holes is 0.25 eV below one group's measured value. This design may miss by another amount.", "this_stack": {"electron_barrier_ev": null, "hole_barrier_ev": null, "r2scan_gap_at_one_k_point_ev": 0.101}, "mean_of_all_stacks": {"electron_barrier_ev": null, "hole_barrier_ev": null, "percent_with_a_gap": 31.25}, "partly_crystallised": false, "strongest_bragg_peak_of_the_cations": 0.184, "closest_pair_across_without_hydrogen": {"atoms": "S–O", "angstrom": 2.74}, "hydrogens_on_no_anion": 0, "oxygens_with_two_or_more_hydrogens": 0, "quench_ps": 15.3, "structure_from_learned_potential": {"lattice_angstrom": [[11.0, 0.0, 0.0], [-5.5, 9.526, 0.0], [0.0, 0.0, 27.876]], "sites_fractional": [["Mo", 0.1594, 0.6668, 0.0496], ["S", 0.825, 0.3324, 0.9929], ["S", 0.8273, 0.3333, 0.1039], ["Mo", 0.324, 0.9978, 0.0498], ["S", 0.9928, 0.6665, 0.9939], ["S", 0.9918, 0.6655, 0.1051], ["Mo", 0.1573, 0.1653, 0.0493], ["S", 0.826, 0.8331, 0.995], ["S", 0.8258, 0.8329, 0.1057], ["Mo", 0.3259, 0.4997, 0.0499], ["S", 0.9909, 0.1651, 0.9935], ["S", 0.9917, 0.1671, 0.1052], ["Mo", 0.491, 0.8321, 0.0503], ["S", 0.1602, 0.5008, 0.9937], ["S", 0.1576, 0.4991, 0.105], ["Mo", 0.4917, 0.3328, 0.0501], ["S", 0.1585, 0.9983, 0.9939], ["S", 0.1567, 0.9996, 0.1046], ["Mo", 0.6585, 0.6657, 0.0502], ["S", 0.3253, 0.3318, 0.9943], ["S", 0.3245, 0.332, 0.1054], ["Mo", 0.8254, 0.9993, 0.0502], ["S", 0.4929, 0.6673, 0.9944], ["S", 0.492, 0.6661, 0.1058], ["Mo", 0.6596, 0.1662, 0.0495], ["S", 0.3258, 0.8324, 0.994], ["S", 0.3244, 0.8325, 0.1058], ["Mo", 0.8256, 0.4989, 0.0492], ["S", 0.4912, 0.1653, 0.9947], ["S", 0.4924, 0.1665, 0.1052], ["Mo", 0.9921, 0.8324, 0.0497], ["S", 0.6578, 0.4987, 0.9943], ["S", 0.6593, 0.4986, 0.1055], ["Mo", 0.9921, 0.3324, 0.0486], ["S", 0.6579, 0.998, 0.9947], ["S", 0.6588, 0.0001, 0.1056], ["O", 0.0904, 0.7991, 0.754], ["Al", 0.1002, 0.6938, 0.7075], ["Ba", 0.8631, 0.6318, 0.789], ["Ba", 0.238, 0.3599, 0.3765], ["Al", 0.3239, 0.0281, 0.3427], ["O", 0.305, 0.0197, 0.4068], ["Al", 0.0803, 0.5239, 0.4406], ["Ba", 0.9384, 0.2171, 0.4769], ["O", 0.2566, 0.4098, 0.753], ["O", 0.7019, 0.3271, 0.8019], ["Al", 0.867, 0.009, 0.3557], ["Al", 0.8635, 0.0506, 0.7661], ["O", 0.2912, 0.1952, 0.6985], ["O", 0.0738, 0.2855, 0.2394], ["Al", 0.5014, 0.7845, 0.5695], ["O", 0.0941, 0.8552, 0.5266], ["O", 0.4914, 0.6255, 0.5877], ["Ba", 0.2129, 0.113, 0.5504], ["O", 0.9215, 0.57, 0.7003], ["O", 0.3335, 0.9033, 0.8544], ["Ba", 0.3102, 0.018, 0.7691], ["O", 0.7861, 0.8846, 0.7936], ["O", 0.1995, 0.6125, 0.7135], ["O", 0.9713, 0.1331, 0.5723], ["O", 0.4007, 0.518, 0.6764], ["Al", 0.3383, 0.9088, 0.6409], ["Ba", 0.6858, 0.5723, 0.6322], ["O", 0.9316, 0.393, 0.4103], ["Al", 0.3341, 0.5774, 0.7215], ["O", 0.1936, 0.4239, 0.5892], ["Ba", 0.7062, 0.1821, 0.3655], ["O", 0.9149, 0.0351, 0.4165], ["Ba", 0.8093, 0.9774, 0.8865], ["Al", 0.8392, 0.5126, 0.4968], ["O", 0.3735, 0.2365, 0.8191], ["O", 0.3757, 0.8227, 0.595], ["O", 0.1855, 0.8749, 0.3161], ["Al", 0.9211, 0.7896, 0.5441], ["O", 0.45, 0.9555, 0.6916], ["O", 0.6306, 0.0964, 0.8716], ["Ba", 0.5176, 0.3927, 0.7476], ["O", 0.9284, 0.901, 0.3324], ["O", 0.5321, 0.7953, 0.8644], ["O", 0.7915, 0.5695, 0.4436], ["O", 0.0432, 0.1172, 0.7532], ["O", 0.0649, 0.071, 0.8874], ["O", 0.9622, 0.1791, 0.3285], ["O", 0.2498, 0.2098, 0.461], ["Al", 0.7655, 0.4048, 0.2524], ["Al", 0.6511, 0.7412, 0.7613], ["Ba", 0.3114, 0.4992, 0.231], ["O", 0.2556, 0.0102, 0.2121], ["O", 0.8883, 0.849, 0.6011], ["Ba", 0.2992, 0.8393, 0.4848], ["Ba", 0.6992, 0.6979, 0.2944], ["Al", 0.6287, 0.4744, 0.4125], ["Ba", 0.1019, 0.0782, 0.2703], ["O", 0.3419, 0.1951, 0.3281], ["O", 0.7565, 0.3045, 0.2002], ["O", 0.393, 0.3375, 0.6052], ["Al", 0.6075, 0.2066, 0.4767], ["Ba", 0.878, 0.3295, 0.7053], ["O", 0.1467, 0.4949, 0.3094], ["O", 0.8597, 0.1732, 0.8062], ["O", 0.4162, 0.4928, 0.8883], ["Al", 0.56, 0.9305, 0.7289], ["Al", 0.4083, 0.2276, 0.6486], ["O", 0.3627, 0.7667, 0.242], ["O", 0.9077, 0.3334, 0.615], ["O", 0.1596, 0.8069, 0.6569], ["O", 0.715, 0.6875, 0.8888], ["O", 0.5542, 0.0045, 0.7876], ["O", 0.4614, 0.7527, 0.5083], ["O", 0.5845, 0.3094, 0.6664], ["O", 0.0674, 0.2467, 0.6688], ["Ba", 0.0808, 0.5991, 0.5868], ["O", 0.7431, 0.0214, 0.7188], ["O", 0.6032, 0.7764, 0.2245], ["Ba", 0.1855, 0.292, 0.8368], ["Ba", 0.9877, 0.9106, 0.6855], ["Al", 0.3719, 0.1636, 0.4456], ["O", 0.1699, 0.684, 0.4094], ["O", 0.8526, 0.8851, 0.5131], ["Ba", 0.3672, 0.7581, 0.3398], ["O", 0.579, 0.6035, 0.8043], ["Al", 0.7018, 0.1727, 0.8145], ["Ba", 0.0292, 0.8877, 0.4218], ["O", 0.7338, 0.6895, 0.7197], ["Al", 0.0062, 0.3271, 0.2898], ["Al", 0.3575, 0.4759, 0.6166], ["O", 0.1827, 0.4482, 0.4539], ["O", 0.5837, 0.321, 0.2633], ["Ba", 0.6593, 0.8376, 0.4462], ["Al", 0.1732, 0.2554, 0.716], ["O", 0.855, 0.346, 0.2909], ["Ba", 0.1201, 0.7451, 0.2363], ["O", 0.4734, 0.0253, 0.3237], ["Ba", 0.9522, 0.5751, 0.3488], ["O", 0.8572, 0.5875, 0.2565], ["O", 0.5209, 0.5464, 0.4218], ["Al", 0.5035, 0.9298, 0.848], ["Ba", 0.5159, 0.0667, 0.2345], ["Al", 0.0334, 0.2804, 0.6106], ["O", 0.4976, 0.746, 0.7408], ["O", 0.0166, 0.5523, 0.4959], ["O", 0.6812, 0.9158, 0.3532], ["Al", 0.835, 0.9565, 0.569], ["O", 0.3623, 0.0703, 0.6186], ["O", 0.4318, 0.1162, 0.4995], ["Ba", 0.3875, 0.4848, 0.5006], ["O", 0.732, 0.3338, 0.5139], ["O", 0.6468, 0.448, 0.3512], ["O", 0.5518, 0.2921, 0.4325], ["O", 0.6603, 0.0927, 0.4564], ["O", 0.4369, 0.4707, 0.2997], ["Al", 0.4997, 0.3542, 0.3107], ["Ba", 0.5388, 0.2956, 0.8808], ["Al", 0.552, 0.6483, 0.8612], ["Ba", 0.6458, 0.1659, 0.5922], ["O", 0.6701, 0.9351, 0.5792], ["O", 0.8329, 0.6071, 0.5483], ["H", 0.4563, 0.7796, 0.2326], ["H", 0.6384, 0.7992, 0.1923], ["H", 0.8387, 0.2956, 0.1967], ["H", 0.2615, 0.0425, 0.1797], ["H", 0.3947, 0.5056, 0.9208], ["H", 0.1164, 0.0358, 0.9046], ["H", 0.7186, 0.671, 0.9225], ["H", 0.2756, 0.8462, 0.8801]]}, "structure_after_r2scan": {"lattice_angstrom": [[11.0, 0.0, 0.0], [-5.5, 9.526, 0.0], [0.0, 0.0, 27.876]], "sites_fractional": [["Mo", 0.166, 0.6517, 0.0502], ["S", 0.832, 0.3179, 0.9936], ["S", 0.8348, 0.318, 0.1051], ["Mo", 0.3317, 0.9841, 0.05], ["S", 0.9989, 0.651, 0.9942], ["S", 0.9988, 0.6509, 0.1063], ["Mo", 0.1644, 0.1505, 0.0494], ["S", 0.8326, 0.8189, 0.9952], ["S", 0.8325, 0.8182, 0.1066], ["Mo", 0.3326, 0.4848, 0.0501], ["S", 0.9979, 0.151, 0.9938], ["S", 0.9998, 0.1525, 0.1062], ["Mo", 0.498, 0.8176, 0.0508], ["S", 0.1667, 0.4855, 0.9939], ["S", 0.1652, 0.4842, 0.106], ["Mo", 0.4991, 0.3182, 0.0506], ["S", 0.1653, 0.9836, 0.9936], ["S", 0.1643, 0.9846, 0.1049], ["Mo", 0.6649, 0.6508, 0.0508], ["S", 0.3324, 0.3174, 0.9941], ["S", 0.3309, 0.3169, 0.1061], ["Mo", 0.8326, 0.9857, 0.0507], ["S", 0.4996, 0.6527, 0.9948], ["S", 0.4978, 0.6503, 0.1066], ["Mo", 0.6665, 0.1521, 0.0502], ["S", 0.3325, 0.8179, 0.9942], ["S", 0.3313, 0.8182, 0.1067], ["Mo", 0.8322, 0.4839, 0.0503], ["S", 0.499, 0.1513, 0.9946], ["S", 0.4991, 0.1512, 0.1063], ["Mo", 0.9989, 0.8177, 0.0501], ["S", 0.6654, 0.4844, 0.9946], ["S", 0.6661, 0.4841, 0.1068], ["Mo", 0.9993, 0.3177, 0.0494], ["S", 0.6646, 0.9841, 0.9949], ["S", 0.6655, 0.9853, 0.1068], ["O", 0.0912, 0.7963, 0.7553], ["Al", 0.1028, 0.6946, 0.7077], ["Ba", 0.8616, 0.6258, 0.7871], ["Ba", 0.1981, 0.3457, 0.3765], ["Al", 0.3196, 0.0332, 0.3445], ["O", 0.3023, 0.0246, 0.4082], ["Al", 0.0895, 0.5314, 0.441], ["Ba", 0.9327, 0.2275, 0.4812], ["O", 0.2597, 0.4111, 0.7526], ["O", 0.6979, 0.3239, 0.8033], ["Al", 0.8626, 0.0211, 0.3536], ["Al", 0.8658, 0.0539, 0.7667], ["O", 0.2899, 0.1977, 0.6975], ["O", 0.0624, 0.2877, 0.2337], ["Al", 0.5004, 0.7857, 0.569], ["O", 0.0954, 0.8631, 0.5244], ["O", 0.493, 0.6279, 0.5869], ["Ba", 0.2124, 0.1182, 0.5525], ["O", 0.9247, 0.5723, 0.6986], ["O", 0.3354, 0.9105, 0.8568], ["Ba", 0.3098, 0.0179, 0.767], ["O", 0.789, 0.887, 0.7944], ["O", 0.2077, 0.6205, 0.7138], ["O", 0.971, 0.1373, 0.5726], ["O", 0.406, 0.5224, 0.6764], ["Al", 0.342, 0.9126, 0.6421], ["Ba", 0.687, 0.5756, 0.6318], ["O", 0.946, 0.4014, 0.4077], ["Al", 0.3376, 0.58, 0.7215], ["O", 0.1942, 0.4257, 0.591], ["Ba", 0.7093, 0.1958, 0.3658], ["O", 0.9173, 0.0644, 0.4136], ["Ba", 0.8139, 0.9752, 0.8849], ["Al", 0.8447, 0.5195, 0.4958], ["O", 0.3653, 0.2327, 0.8202], ["O", 0.3784, 0.826, 0.5961], ["O", 0.1846, 0.8801, 0.3169], ["Al", 0.9233, 0.7952, 0.5429], ["O", 0.4522, 0.9587, 0.6933], ["O", 0.632, 0.097, 0.8737], ["Ba", 0.5109, 0.3942, 0.7482], ["O", 0.9278, 0.9143, 0.3324], ["O", 0.5308, 0.7958, 0.8667], ["O", 0.8007, 0.5704, 0.4407], ["O", 0.0454, 0.119, 0.7542], ["O", 0.0707, 0.0683, 0.8912], ["O", 0.9509, 0.1876, 0.3234], ["O", 0.2368, 0.2055, 0.4614], ["Al", 0.7503, 0.4198, 0.2515], ["Al", 0.6544, 0.7429, 0.7622], ["Ba", 0.3071, 0.5066, 0.2336], ["O", 0.2489, 0.0114, 0.2122], ["O", 0.891, 0.8537, 0.6001], ["Ba", 0.302, 0.8489, 0.4838], ["Ba", 0.6941, 0.699, 0.2992], ["Al", 0.6325, 0.4859, 0.4128], ["Ba", 0.1004, 0.0861, 0.27], ["O", 0.3324, 0.1977, 0.3292], ["O", 0.7385, 0.3363, 0.1938], ["O", 0.3997, 0.3429, 0.6056], ["Al", 0.604, 0.2163, 0.4759], ["Ba", 0.8422, 0.3196, 0.7005], ["O", 0.1245, 0.5032, 0.3003], ["O", 0.8613, 0.1718, 0.8092], ["O", 0.409, 0.4913, 0.8876], ["Al", 0.5606, 0.931, 0.7306], ["Al", 0.4125, 0.2317, 0.649], ["O", 0.3724, 0.7861, 0.2412], ["O", 0.9044, 0.336, 0.6126], ["O", 0.1631, 0.813, 0.6581], ["O", 0.7086, 0.6843, 0.8911], ["O", 0.5553, 0.0047, 0.7895], ["O", 0.4574, 0.7541, 0.508], ["O", 0.5879, 0.3131, 0.6687], ["O", 0.0593, 0.2463, 0.6699], ["Ba", 0.0843, 0.6036, 0.5876], ["O", 0.7437, 0.0245, 0.7205], ["O", 0.5805, 0.7319, 0.2216], ["Ba", 0.1772, 0.2923, 0.8348], ["Ba", 0.9864, 0.9093, 0.686], ["Al", 0.3667, 0.17, 0.4464], ["O", 0.1852, 0.6869, 0.4084], ["O", 0.8569, 0.8936, 0.5117], ["Ba", 0.3796, 0.771, 0.3399], ["O", 0.5816, 0.6055, 0.8054], ["Al", 0.703, 0.1723, 0.8163], ["Ba", 0.0277, 0.9152, 0.4269], ["O", 0.7357, 0.6903, 0.7205], ["Al", 0.9888, 0.3304, 0.2825], ["Al", 0.3602, 0.4792, 0.6168], ["O", 0.1812, 0.4459, 0.4557], ["O", 0.568, 0.3396, 0.2624], ["Ba", 0.6575, 0.8508, 0.4468], ["Al", 0.1702, 0.2566, 0.7155], ["O", 0.8305, 0.338, 0.2836], ["Ba", 0.119, 0.7439, 0.2395], ["O", 0.4723, 0.0364, 0.3253], ["Ba", 0.9595, 0.5887, 0.3496], ["O", 0.8529, 0.6006, 0.2589], ["O", 0.5418, 0.5737, 0.4246], ["Al", 0.5033, 0.9316, 0.8499], ["Ba", 0.5101, 0.0839, 0.2375], ["Al", 0.0312, 0.2836, 0.6115], ["O", 0.5009, 0.7478, 0.7422], ["O", 0.021, 0.5564, 0.4955], ["O", 0.677, 0.9231, 0.3518], ["Al", 0.8365, 0.961, 0.5684], ["O", 0.3694, 0.075, 0.6191], ["O", 0.431, 0.1277, 0.5006], ["Ba", 0.3928, 0.4893, 0.4996], ["O", 0.7355, 0.3404, 0.5119], ["O", 0.6403, 0.4538, 0.3511], ["O", 0.5457, 0.3027, 0.4332], ["O", 0.6521, 0.0985, 0.4555], ["O", 0.4176, 0.4757, 0.3062], ["Al", 0.486, 0.362, 0.3134], ["Ba", 0.533, 0.2931, 0.8793], ["Al", 0.5483, 0.6476, 0.8617], ["Ba", 0.6408, 0.163, 0.5876], ["O", 0.6701, 0.9373, 0.5769], ["O", 0.8349, 0.6128, 0.5466], ["H", 0.4588, 0.7865, 0.2311], ["H", 0.6386, 0.7731, 0.1939], ["H", 0.8167, 0.3197, 0.193], ["H", 0.2511, 0.0497, 0.1811], ["H", 0.3815, 0.506, 0.9189], ["H", 0.138, 0.0371, 0.8894], ["H", 0.7092, 0.6647, 0.9246], ["H", 0.2666, 0.8366, 0.8764]]}, "definitions": "The barrier for holes is the channel's valence edge less the insulator's, and that for electrons is the insulator's conduction edge less the channel's. By our own rule, the glass's valence edge passes over one filled level for every 20 anions, which in oxides usually puts it 0.2 to 0.7 eV under the highest, and with nitrogen can put it further. Its conduction edge passes over up to as many empty levels that are spread over fewer than ten atoms.", "notes_on_the_results": {"why_null": "Most of this design's stacks have no gap, so charge can cross their interfaces and pin the line-up. The mean barriers are left null, as are those of each stack with no gap."}, "run_times": ["r²SCAN and HSE06 on the channel in our DFT code, 2 runs (3 to 12 atoms): 8 to 30 s each on 16 vCPUs (AMD EPYC, Intel Xeon).", "melt, quench and vibrations of the glass with PET-MAD, 6 runs (108 atoms): 2,791 to 3,076 s each on 4 vCPUs (AMD EPYC).", "r²SCAN relaxation of the glass in our DFT code, 6 runs (108 atoms): 156 to 1,293 s each on 16 vCPUs (AMD EPYC, Intel Xeon).", "levels of the glass in our DFT code, once with HSE06 and twice with dielectric-dependent PBE0, 6 runs (108 atoms): 213 to 535 s each on 16 vCPUs (AMD EPYC, Intel Xeon).", "melt and quench of the film with PET-MAD, 16 runs (129 atoms): 1,445 to 2,740 s each on 4 vCPUs (AMD EPYC, Intel Xeon).", "relaxation of the sheet on the film with PET-MAD and D3, 16 runs (165 atoms): 342 to 574 s each on 4 vCPUs (AMD EPYC).", "r²SCAN+rVV10 relaxation of the stack in our DFT code, 16 runs (165 atoms): 87 to 425 s each on 16 vCPUs (AMD EPYC, Intel Xeon)."]}